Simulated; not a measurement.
{"material": "amorphous Tb₀.₇Zr₀.₃O₁.₆₅ on GaAs", "family": "amorphous insulators on silicon, germanium and other cubic channels", "design": {"channel": "GaAs", "host": "Tb", "guest": "Zr", "share": 0.3, "nitrogen": 0}, "what": "one cell of amorphous Tb₀.₇Zr₀.₃O₁.₆₅", "formula": "Tb26Zr11O61", "method": "Quenched from the melt with the learned potential PET-MAD, which also gave the vibrations, and relaxed with its cell in r²SCAN (our DFT code). The gap with vibrations is from one snapshot, so its difference from the gap at rest is noisy. A gap is at Γ. It passes over one filled level for every 20 anions, and up to as many empty ones that are spread over fewer than ten atoms. The optical permittivity is from r²SCAN in VASP.", "check_against_measurements": {"summary": "This method failed its check, against internal photoemission from one group on 12 channels and photoemission from seven groups on silicon. Between channels, a change in the insulator's conduction edge over the channel's valence edge was 0.68 eV off (root mean square), where 0.5 was allowed and predicting no change gives 0.70. A change of insulator was 0.69 eV off for electrons, against 0.64, and 0.87 for holes, against 0.92. Without silica, both were about twice as far off as predicting no change. Against internal photoemission, the conduction edges of insulators other than silica lay 0.5 eV too low on silicon, on average, and 0.5 eV too high on germanium. Barriers for holes were 0.7 eV too high on average, and Al₂O₃'s and HfO₂'s on silicon 0.9 to 2.3 eV too high. Nine of the alloy channels weren't compared, SiGe among them. The channel's gap, which the barrier for electrons subtracts, is unchecked, as are the density, the permittivity and the bonds.", "properties": {}}, "known_limit": "Where our DFT code holds a lanthanide's 4f shell in the core, it uses pslibrary's PAW files with an added f projector. That projector was set by agreement with VASP, so a repeat in VASP isn't wholly independent.", "caveats": ["The learned potential treated Tb as Y. DFT has Tb with its 4f shell in the core, so the edges leave out any 4f levels.", "By our own rule, a cell is partly crystallised if its cations' strongest Bragg peak is over half a perfect crystal's. Glassy ones have 0.15 to 0.4 of it, and some lie between.", "The hybrid's gaps of these glasses can miss those of real films by about 2 eV either way. Silica's is 9.9 eV against a measured 8.9 (Afanas'ev and Stesmans, 2000)."], "quench_ps": 13.8, "partly_crystallised": false, "density_g_cm3": 7.189, "optical_permittivity_zz": 4.064, "gap_ev": {"r2scan": 4.228, "hse06": 5.255, "dielectric_dependent_pbe0": 5.96, "dielectric_dependent_pbe0_with_vibrations": 5.825}, "cations": {"Tb": {"anions_around": 6.385, "median_bond_angstrom": 2.302}, "Zr": {"anions_around": 5.909, "median_bond_angstrom": 2.108}}, "largest_force_left_ev_angstrom": 0.017, "structure_from_learned_potential": {"lattice_angstrom": [[11.197, 0.0, 0.0], [0.0, 11.197, 0.0], [0.0, 0.0, 11.197]], "sites_fractional": [["O", 0.3275, 0.6697, 0.8814], ["Tb", 0.4211, 0.0455, 0.4181], ["Tb", 0.4831, 0.3506, 0.9086], ["Tb", 0.0235, 0.502, 0.9443], ["O", 0.4738, 0.1991, 0.5406], ["O", 0.0624, 0.4953, 0.7448], ["Zr", 0.8635, 0.7703, 0.1548], ["Tb", 0.5774, 0.0934, 0.9719], ["Tb", 0.3469, 0.7744, 0.564], ["Zr", 0.8721, 0.1324, 0.5786], ["O", 0.3696, 0.5744, 0.599], ["O", 0.789, 0.992, 0.6682], ["Tb", 0.748, 0.3652, 0.7469], ["Tb", 0.5537, 0.5763, 0.6479], ["O", 0.1387, 0.0562, 0.0157], ["O", 0.0314, 0.9487, 0.81], ["O", 0.2452, 0.1263, 0.5141], ["O", 0.21, 0.6167, 0.2933], ["Tb", 0.8436, 0.2912, 0.0187], ["O", 0.9752, 0.8744, 0.0448], ["Tb", 0.8838, 0.3261, 0.3163], ["Tb", 0.1801, 0.9788, 0.6556], ["O", 0.833, 0.4685, 0.9073], ["O", 0.9713, 0.7051, 0.2986], ["O", 0.4229, 0.9162, 0.2515], ["Zr", 0.1633, 0.1928, 0.3774], ["O", 0.231, 0.3495, 0.3073], ["O", 0.235, 0.8163, 0.1004], ["O", 0.8637, 0.9315, 0.269], ["Tb", 0.7103, 0.8309, 0.5809], ["O", 0.9389, 0.6227, 0.0873], ["O", 0.2024, 0.3941, 0.5682], ["Zr", 0.3452, 0.6012, 0.0466], ["O", 0.0266, 0.2996, 0.9386], ["O", 0.8852, 0.1015, 0.9466], ["O", 0.0044, 0.253, 0.4641], ["Tb", 0.5718, 0.5948, 0.3242], ["O", 0.6285, 0.9739, 0.4471], ["O", 0.4718, 0.4274, 0.3643], ["O", 0.4106, 0.6907, 0.403], ["Zr", 0.7023, 0.0621, 0.2964], ["Tb", 0.0167, 0.8846, 0.4032], ["O", 0.3942, 0.9615, 0.6022], ["O", 0.0102, 0.011, 0.5498], ["O", 0.0005, 0.48, 0.3899], ["Tb", 0.3155, 0.0274, 0.1091], ["O", 0.4512, 0.9382, 0.0018], ["O", 0.6726, 0.2668, 0.9248], ["Tb", 0.5714, 0.8252, 0.1206], ["O", 0.6561, 0.6632, 0.4917], ["O", 0.752, 0.8015, 0.0106], ["Zr", 0.059, 0.1392, 0.8767], ["O", 0.0779, 0.0591, 0.2923], ["O", 0.7079, 0.2077, 0.6371], ["O", 0.182, 0.1481, 0.7496], ["O", 0.7946, 0.7414, 0.7643], ["O", 0.1655, 0.7383, 0.6349], ["O", 0.1768, 0.5402, 0.069], ["Tb", 0.7168, 0.6323, 0.9112], ["O", 0.827, 0.183, 0.1864], ["O", 0.6111, 0.9554, 0.832], ["O", 0.5355, 0.7108, 0.9611], ["O", 0.6554, 0.0051, 0.1333], ["O", 0.3124, 0.1339, 0.2751], ["Tb", 0.5722, 0.0733, 0.6699], ["Tb", 0.9656, 0.0459, 0.1375], ["Tb", 0.8409, 0.6044, 0.4284], ["Zr", 0.131, 0.8424, 0.9389], ["O", 0.4737, 0.1813, 0.7953], ["Tb", 0.3264, 0.2504, 0.667], ["Zr", 0.022, 0.3978, 0.5871], ["O", 0.8915, 0.7748, 0.5247], ["Tb", 0.244, 0.5584, 0.7422], ["O", 0.4299, 0.4478, 0.0732], ["Tb", 0.2964, 0.4977, 0.4238], ["O", 0.7338, 0.4488, 0.3446], ["Tb", 0.825, 0.9223, 0.8602], ["O", 0.4268, 0.1912, 0.052], ["O", 0.3365, 0.3991, 0.797], ["Tb", 0.4089, 0.2984, 0.2184], ["O", 0.5204, 0.7691, 0.6911], ["O", 0.5615, 0.178, 0.3028], ["O", 0.9643, 0.4005, 0.1546], ["O", 0.933, 0.2675, 0.6894], ["O", 0.7052, 0.7108, 0.2332], ["O", 0.6009, 0.4971, 0.8215], ["Zr", 0.0546, 0.5513, 0.2215], ["O", 0.6553, 0.4314, 0.5939], ["O", 0.2245, 0.8637, 0.4158], ["O", 0.8926, 0.5247, 0.6], ["Tb", 0.6188, 0.3031, 0.4609], ["Zr", 0.3052, 0.7773, 0.2766], ["Tb", 0.978, 0.6874, 0.6896], ["O", 0.4411, 0.6777, 0.1798], ["O", 0.7855, 0.178, 0.4209], ["O", 0.0622, 0.6948, 0.8734], ["O", 0.2739, 0.8942, 0.828], ["Zr", 0.4492, 0.8297, 0.8524]]}, "structure_after_r2scan": {"lattice_angstrom": [[11.112, -0.006, 0.018], [-0.006, 11.255, 0.265], [0.018, 0.265, 11.293]], "sites_fractional": [["O", 0.336, 0.663, 0.8719], ["Tb", 0.4193, 0.0431, 0.4154], ["Tb", 0.4859, 0.35, 0.907], ["Tb", 0.0279, 0.5038, 0.9535], ["O", 0.4757, 0.1898, 0.5364], ["O", 0.0563, 0.4946, 0.7458], ["Zr", 0.8644, 0.7709, 0.1578], ["Tb", 0.5832, 0.0935, 0.9662], ["Tb", 0.3413, 0.777, 0.5589], ["Zr", 0.8768, 0.1298, 0.5781], ["O", 0.3612, 0.5796, 0.5962], ["O", 0.7861, 0.9894, 0.6643], ["Tb", 0.7491, 0.3708, 0.7415], ["Tb", 0.544, 0.5778, 0.6567], ["O", 0.1354, 0.0578, 0.0087], ["O", 0.0302, 0.956, 0.8101], ["O", 0.2449, 0.1279, 0.5124], ["O", 0.2069, 0.6212, 0.3002], ["Tb", 0.8435, 0.2928, 0.0164], ["O", 0.9702, 0.8774, 0.0413], ["Tb", 0.8854, 0.325, 0.3166], ["Tb", 0.1807, 0.9809, 0.659], ["O", 0.8366, 0.4721, 0.9117], ["O", 0.9732, 0.705, 0.2999], ["O", 0.4228, 0.9177, 0.2448], ["Zr", 0.1612, 0.1914, 0.3746], ["O", 0.2282, 0.3514, 0.3091], ["O", 0.2322, 0.8213, 0.0986], ["O", 0.8643, 0.9284, 0.2668], ["Tb", 0.7076, 0.8273, 0.5812], ["O", 0.9419, 0.6263, 0.0912], ["O", 0.201, 0.3961, 0.575], ["Zr", 0.3572, 0.6042, 0.0418], ["O", 0.0298, 0.2996, 0.9416], ["O", 0.8794, 0.1051, 0.9435], ["O", 0.0037, 0.2528, 0.4692], ["Tb", 0.5703, 0.5955, 0.3319], ["O", 0.6258, 0.9687, 0.4438], ["O", 0.4697, 0.4244, 0.3622], ["O", 0.4109, 0.6929, 0.4017], ["Zr", 0.7017, 0.0631, 0.2948], ["Tb", 0.0181, 0.8836, 0.4039], ["O", 0.3906, 0.9605, 0.6055], ["O", 0.0106, 0.0069, 0.5479], ["O", 0.0006, 0.4786, 0.3944], ["Tb", 0.315, 0.0332, 0.1031], ["O", 0.4499, 0.9406, 0.9965], ["O", 0.676, 0.2708, 0.9166], ["Tb", 0.5709, 0.8276, 0.1207], ["O", 0.6552, 0.6561, 0.4994], ["O", 0.7493, 0.8012, 0.0138], ["Zr", 0.0532, 0.1465, 0.8675], ["O", 0.0706, 0.0656, 0.2912], ["O", 0.717, 0.2115, 0.6335], ["O", 0.188, 0.1482, 0.7506], ["O", 0.796, 0.7412, 0.7687], ["O", 0.159, 0.7439, 0.6329], ["O", 0.1855, 0.5466, 0.0748], ["Tb", 0.7183, 0.6323, 0.918], ["O", 0.8253, 0.1857, 0.1872], ["O", 0.6143, 0.9535, 0.834], ["O", 0.5307, 0.7125, 0.9662], ["O", 0.657, 0.007, 0.1344], ["O", 0.3081, 0.1354, 0.2709], ["Tb", 0.5778, 0.0706, 0.667], ["Tb", 0.9634, 0.0476, 0.1326], ["Tb", 0.8415, 0.6024, 0.4302], ["Zr", 0.1274, 0.8463, 0.9404], ["O", 0.4806, 0.1788, 0.7927], ["Tb", 0.3339, 0.2493, 0.6644], ["Zr", 0.022, 0.3919, 0.5911], ["O", 0.8904, 0.7687, 0.5254], ["Tb", 0.2414, 0.5561, 0.7431], ["O", 0.4372, 0.449, 0.0682], ["Tb", 0.2955, 0.4968, 0.4248], ["O", 0.7356, 0.447, 0.3522], ["Tb", 0.8264, 0.9212, 0.8607], ["O", 0.4326, 0.194, 0.0497], ["O", 0.3447, 0.3986, 0.7876], ["Tb", 0.4095, 0.3005, 0.2172], ["O", 0.524, 0.7742, 0.6906], ["O", 0.5603, 0.1785, 0.3016], ["O", 0.9704, 0.4036, 0.155], ["O", 0.9454, 0.253, 0.6981], ["O", 0.7072, 0.7082, 0.2381], ["O", 0.6067, 0.502, 0.8268], ["Zr", 0.0578, 0.5536, 0.2241], ["O", 0.6174, 0.4173, 0.6053], ["O", 0.2281, 0.8677, 0.4066], ["O", 0.8778, 0.5064, 0.6057], ["Tb", 0.6201, 0.3014, 0.4609], ["Zr", 0.3056, 0.7783, 0.2715], ["Tb", 0.9745, 0.6802, 0.6929], ["O", 0.4404, 0.676, 0.1814], ["O", 0.7868, 0.1706, 0.4203], ["O", 0.0644, 0.6972, 0.8735], ["O", 0.2728, 0.8904, 0.8299], ["Zr", 0.4501, 0.833, 0.8497]]}, "run_times": ["r²SCAN and HSE06 on the channel's crystal in our DFT code (8 atoms): 46 s on 16 vCPUs (Intel Xeon).", "melt, quench and vibrations of the glass with PET-MAD, 6 runs (98 atoms): 1,712 to 2,643 s each on 4 vCPUs (AMD EPYC).", "r²SCAN relaxation of the glass in our DFT code, 6 runs (98 atoms): 150 to 511 s each on 16 vCPUs (AMD EPYC, Intel Xeon).", "levels of the glass in our DFT code, once with HSE06 and twice with dielectric-dependent PBE0, 6 runs (98 atoms): 192 to 451 s each on 16 vCPUs (AMD EPYC, Intel Xeon).", "melt and quench of the insulator on the channel with PET-MAD, 10 runs (222 atoms): 500 to 1,130 s each on 16 vCPUs (AMD EPYC, Intel Xeon).", "r²SCAN relaxation of the stack in our DFT code, 10 runs (222 atoms): 287 to 617 s each on 16 vCPUs (AMD EPYC, Intel Xeon)."]}